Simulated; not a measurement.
{"formula": "InP4N7", "space_group": "Pmn2_1", "property": "spin–orbit splittings at the band edges", "method": {"name": "r²SCAN with spin–orbit coupling", "program": "dft", "known_error": "In our tests on 11 semiconductors with no atom heavier than tellurium, r²SCAN's split-off energies were typically 5% under the measured ones (in Carrier and Wei, arXiv:cond-mat/0403409), while its gaps are usually too narrow, and its spin splittings have had only one test against measurement (Sakano et al., arXiv:1205.3005)."}, "notes": ["The bands, and so the gap, were made self-consistent with spin–orbit coupling, with no atom moved.", "Coordinates of k are in the reciprocal axes of the conventional cell.", "The remaining notes are on the crystal's structure and ground state.", "The gap in r²SCAN is typically 20 to 30% too narrow, by our tests."], "structure": {"cell": {"a": 12.233, "b": 4.982, "c": 4.672}, "sites": [["In", "2a", 0, 0.1729, 0], ["P", "4b", 0.119, 0.673, 0.4816], ["P", "4b", 0.2477, 0.8212, 0.9547], ["N", "2a", 0, 0.7485, 0.3692], ["N", "4b", 0.1345, 0.7532, 0.8101], ["N", "4b", 0.1511, 0.3699, 0.4084], ["N", "4b", 0.2133, 0.8794, 0.3066]], "relaxed_in": "r²SCAN", "starting_structure": "a calculated one from the Alexandria database"}, "values": {"r²SCAN_gap_without_the_coupling_eV": 3.23, "r²SCAN_gap_with_the_coupling_eV": 3.22, "valence_top_at": "near k = (0, 0.35, 0.06)", "conduction_bottom_at": "zone-boundary point k = (0, 0.5, 0)", "valence_spin_splitting_meV": 2, "conduction_spin_splitting_meV": 0, "conduction_spin_splitting_coefficient_α_eV_Å": "under 0.05"}, "ground_state": {"method": "r²SCAN", "program": "dft", "energy_above_hull_meV_per_atom": 61, "magnetic_order": "none"}, "notes_on_the_results": {"notes": ["Without the coupling, neither edge is a threefold level that lies clear of the other bands, so no split-off energy is given.", "Spins at the valence edge: the band's two branches lie 2.0 meV apart. The edge is a valley away from the k-points at which time reversal makes them meet, so it has no linear coefficient.", "Spins at the conduction edge: the band's two branches lie within 1 meV of each other. Near the zone-boundary point k = (0, 0.5, 0) they have no splitting that is linear in k, or one with a coefficient under 0.05 eV Å. The fit gives about 0.033, which is too small to be resolved here."]}, "run_times": {"this_property": ["r²SCAN+SOC single point with band energies (24 atoms, 32 k-points, with a search for the band edges over many further k-points): 70 s on 16 vCPUs (AMD EPYC)."]}}